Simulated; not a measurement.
{"formula": "YPuI4", "space_group": "P2/m", "property": "relaxed structure and formation energy", "method": {"name": "r²SCAN+rVV10", "program": "dft", "known_error": "On compounds of Pa to Cm in our tests, with or without rVV10, it missed over 50 measured formation enthalpies by 0.07 to 0.08 eV per atom and 147 volumes by 2.2% on average."}, "notes": ["A learned potential took the relaxation's first steps, and DFT finished it. No distortion of lower symmetry was looked for, except any that an order of spins or orbitals brings, so the crystal may be unstable against one.", "The values with spin–orbit coupling rest on a further run, with no atom moved and the spins started along c. All the others leave it out. With Pa to Cm we haven't tested the coupling's effect on the formation energy against measurement, and it can differ much between functionals and between programs.", "The hull is built from a list of measured and predicted phases of these elements, in the same method. Most of those were relaxed by a learned potential and then loosely by DFT, which in a few left the potential's cell as it was.", "In our tests the cohesive energies of 22 transition metals missed by 0.4 eV per atom on average, and a compound carries its elements' errors in proportion.", "In our tests the cohesive energies of Th to Cm missed by up to 1 eV per atom.", "The density takes Pu's mass number as 244.", "The states at the Fermi level are averaged over about 0.1 eV.", "A label such as I1 counts that element's sites, in the structure's order.", "Our list of phases has no other structure of this formula, so none was compared.", "A partly filled 5f shell has several states in r²SCAN, and a calculation can end in one that is up to 0.1 eV per atom above the lowest, with another gap and another ranking of the magnetic orders. In our tests, r²SCAN's volumes for metals with moments on plutonium ran from 6% too small to 10% too large.", "The moments on plutonium are the spins alone, without the orbital moment, which opposes the spin and is usually as large or larger. The real moments on plutonium, and their order, may be quite different, and in many such metals they vanish. With five 5f electrons plutonium's real moment is about 1 μB at most, and with six it is zero, so a larger spin here doesn't mean a larger real moment.", "Plutonium has no stable isotope, so this crystal is radioactive.", "DFT can miss strong correlation in the 5f bands of plutonium, so the real states at the Fermi level may be quite different.", "Without a U, r²SCAN+rVV10 can turn an insulating oxide or halide with moments into a metal.", "r²SCAN+rVV10 can give a metal moments that are too large, or that the real one lacks, and can choose the wrong order."], "caution": "Some of these results are doubtful; see the notes after them.", "values": {"formation_energy_eV_per_atom": -1.396, "energy_above_hull_meV_per_atom": 51, "cohesive_energy_eV_per_atom": 3.71, "band_gap_eV": 0.0, "states_at_fermi_level_per_eV_per_atom": 0.57, "unenhanced_sommerfeld_coefficient_mJ_per_K2_per_mol_of_atoms": 1.35, "density_g_per_cm3": 6.22, "volume_Å3_per_atom": 37.4, "magnetic_order": "ferromagnetic", "kind_of_order_is_decided_in_this_method": false, "net_moment_μB_per_formula_unit": 6.85, "formation_energy_with_spin_orbit_eV_per_atom": -1.345, "band_gap_with_spin_orbit_eV": 0.0, "states_at_fermi_level_with_spin_orbit_per_eV_per_atom": 0.69, "dimensions_of_bonding": 2, "is_polar": false, "nearest_neighbours_Å": {"Y–I": 3.08, "Pu–I": 3.16}, "neighbours": {"Y": "6 I (4 at 3.08 and 2 at 3.09 Å) [YI₆ octahedron, angles 84 to 96°]", "Pu": "6 I (2 at 3.16 and 4 at 3.17 Å) [PuI₆ octahedron, angles 83 to 97°]", "I1": "1 Y at 3.09 Å and 2 Pu at 3.17 Å", "I2": "2 Y at 3.08 Å and 1 Pu at 3.16 Å"}, "lowest_mixture_of_other_formulas": [{"formula": "PuI2", "space_group": "I4/mmm", "share_of_atoms": 0.5, "formation_energy_eV_per_atom": -1.401, "structure_is_by_analogy": true}, {"formula": "YI2", "space_group": "R3m", "share_of_atoms": 0.5, "formation_energy_eV_per_atom": -1.493, "structure_is_from": "Alexandria"}], "energy_above_that_mixture_meV_per_atom": 51}, "structure": {"cell": {"a": 7.358, "b": 4.186, "c": 7.286, "beta": 89.49}, "sites": [["Y", "1a", 0, 0, 0], ["Pu", "1e", 0.5, 0.5, 0], ["I", "2m", 0.324, 0, 0.7282], ["I", "2n", 0.158, 0.5, 0.2645]], "relaxed_in": "r²SCAN+rVV10", "before_relaxation": {"source": "a calculated one from the Alexandria database", "space_group": "P2/m", "cell": {"a": 7.408, "b": 4.241, "c": 7.881, "beta": 90.54}, "sites": [["Y", "1a", 0, 0, 0], ["Pu", "1e", 0.5, 0.5, 0], ["I", "2m", 0.321, 0, 0.7518], ["I", "2n", 0.1628, 0.5, 0.2448]]}}, "notes_on_the_results": {"notes": ["Through its 6 I, Y shares edges with 2 Y and 4 Pu. Through its 6 I, Pu shares edges with 4 Y and 2 Pu.", "The strongest bonds, judged by their lengths, form layers, and the shortest contact between those is I–I at 4.13 Å.", "The formation energy is relative to hcp Y (ferromagnetic in r²SCAN+rVV10, unlike the real metal; the moments lower that metal by about 40 meV per Y atom), distorted δ-Pu (not its usual form, antiferromagnetic in r²SCAN+rVV10, unlike the real metal) and solid I₂.", "The magnetic order is undecided, since the lowest states are too close to rank with confidence."]}, "run_times": {"relaxation_and_ground_state": ["The learned potential PET-OMat, first guess at the structure, which DFT may not use (6 atoms): 10 s on 4 vCPUs (AMD EPYC).", "r²SCAN+rVV10 single point, 4 runs (6 atoms, spin-polarised): from 77 s (128 k-points, light settings) to 2.3 min (120 k-points, light settings) on 4 vCPUs (Intel Xeon), summing to 7.1 min.", "r²SCAN+rVV10 single point, 12 runs (spin-polarised, light settings): from 23 s (6 atoms, 128 k-points) to 3.0 min (12 atoms, 64 k-points) on 16 vCPUs (Intel Xeon), summing to 14 min.", "r²SCAN+rVV10 relaxation, 6 runs (spin-polarised): from 1.9 min (6 atoms, 168 k-points, 6 steps) to 19 min (24 atoms, 96 k-points, 5 steps) on 16 vCPUs (Intel Xeon), summing to 38 min.", "r²SCAN+rVV10 single point with band energies, 2 runs (6 atoms, 384 k-points, spin-polarised): 2.1 min (bands at 311 k-points) and 2.4 min (bands at 20 k-points) on 16 vCPUs (Intel Xeon).", "r²SCAN+rVV10 single point with density of states (6 atoms, 105 k-points, 840-point k-mesh for the density of states, spin-polarised): 51 s on 16 vCPUs (Intel Xeon).", "r²SCAN+rVV10+SOC single point with density of states (6 atoms, 105 k-points, 840-point k-mesh for the density of states): 5.9 min on 16 vCPUs (Intel Xeon).", "Together these used 18 vCPU-hours."]}}